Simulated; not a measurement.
{"formula": "KCl", "space_group": "Fm-3m", "property": "the electronic and static permittivities, Born charges and optical vibrations at Γ", "method": {"name": "the dielectric response, starting from the crystal as relaxed in r²SCAN", "program": "our DFT code", "run_in": "r²SCAN", "as_run": ["Our DFT code calculated the response to a field and the vibrations at Γ by perturbation theory in r²SCAN, for the relaxed crystal."], "by_quantity": ["birefringence: r²SCAN, of the electrons alone, at long wavelengths; in size", "refractive index: r²SCAN, of the electrons alone, at long wavelengths"], "in_general": "Perturbation theory gives the electronic permittivity and, except in most magnets, the Born charges. Where it can't take the ground state's functional, another stands in. Harmonic vibrations give the ions' part. Against measurements, r²SCAN's electronic permittivity was typically 5% off (HSE06's 2%), at worst 31% high or 66% low, and the top frequency 3%. Across 120 crystals, r²SCAN's static permittivity was typically 4% off below 20, and 21% above. Our DFT code gives the electrons' response and force constants. A repeat uses VASP. Our own scripts take slopes where runs give only forces or Berry phases, impose symmetry and sum rules, find the modes, and apply Gonze and Lee's formulas."}, "notes": ["Our DFT code calculated the response to a field and the vibrations at Γ by perturbation theory in r²SCAN, for the relaxed crystal."], "structure": {"cell": {"a": 6.291}, "sites": [["K", "4a", 0, 0, 0], ["Cl", "4b", 0.5, 0.5, 0.5]], "relaxed_in": "r²SCAN", "starting_structure": "a measured one from the Crystallography Open Database"}, "values": {"electronic_permittivity": 2.25, "static_permittivity": 4.7, "refractive_index": 1.5, "birefringence": 0, "lowest_optical_vibration_at_Γ_in_cm⁻¹": 145, "highest_vibration_at_Γ_without_the_longitudinal_shift_in_cm⁻¹": 145, "highest_vibration_at_Γ_with_the_longitudinal_shift_in_cm⁻¹": 211}, "notes_on_the_results": {"notes": ["Electronic permittivity ε∞, with the ions held: 2.25. Well below the gap and above the vibrations, the mean gives a refractive index of 1.500.", "Born charges in e, as means over directions: K +1.11, Cl −1.11.", "Static permittivity, with the ions free and the cell held: 4.72. The ions' part comes from the vibration at 145 cm⁻¹, whose kinetic energy is 52% Cl and 48% K.", "Optical vibrations at Γ, without the longitudinal shift, in cm⁻¹: 145* (×3). Those marked * are infrared-active. With the field that a long polar wave brings, the highest frequency in any direction is 211 cm⁻¹."]}, "run_times": {"this_calculation": ["Our DFT code, r²SCAN DFPT Γ-point phonons, permittivity and Born charges with their ground state (2 atoms, 5×5×5 k-mesh): 15 s on 4 vCPUs (Intel Xeon)."]}}